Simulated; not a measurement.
{"formula": "Ni3RuIr3", "space_group": "P6_3/m", "property": "Bader charges", "method": {"name": "r²SCAN, with Bader's analysis of the density", "program": "our DFT code", "known_error": "In our tests on over 100 crystals, our DFT code's and VASP's mean charges of an element differed by 0.01 e in the median, and by about 0.3 e at most, in perchlorates, where our DFT code's match a calculation with all the electrons."}, "notes": ["A Bader charge is not an oxidation state: in a salt it's usually smaller, and in an alloy it also counts how the atoms share the space.", "Our own script averages the atoms' charges, and gives any maximum of the density on a bond between two like atoms of a non-metal or metalloid to those atoms.", "Electrons between the atoms, as in an electride, count as an atom's unless the density has a maximum there.", "The values leave out spin–orbit coupling.", "The remaining notes are on the crystal's structure and ground state.", "r²SCAN can give a metal moments that are too large, or that the real one lacks, and can choose the wrong order."], "structure": {"cell": {"a": 6.949, "c": 4.244}, "sites": [["Ni", "6h", 0.0409, 0.2281, 0.25], ["Ru", "2c", "1/3", "2/3", 0.25], ["Ir", "6h", 0.4622, 0.3724, 0.25]], "relaxed_in": "r²SCAN", "starting_structure": "a calculated one from the Alexandria database"}, "values": {"mean_charges_e": {"Ni": 0.19, "Ru": 0.31, "Ir": -0.29}, "mean_basin_volumes_Å3": {"Ni": 10.2, "Ru": 12.5, "Ir": 15.2}}, "ground_state": {"method": "r²SCAN", "program": "our DFT code", "energy_above_hull_meV_per_atom": 70, "magnetic_order": "ferromagnetic"}, "run_times": {"this_property": ["Our DFT code, r²SCAN single point with Bader charges (14 atoms, 576 k-points, spin-polarised): 77 s on 16 vCPUs (Intel Xeon)."]}}